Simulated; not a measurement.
{"material": "amorphous Sb₅₈Te₄₂", "family": "selector and phase-change alloys", "design": {"base": "Te", "second": "Sb", "second_percent": 58, "third": null, "third_percent": 0, "fourth": null, "fourth_percent": 0}, "nominal_atomic_percent": {"Sb": 58.0, "Te": 42.0}, "method": "A learned potential (a NEP) cooled 6 melts of about 100 atoms (starting temperature 1200 K) at 2.1 to 6.3 K/ps, under 0.3 GPa, and another, PET-MAD, annealed them. r²SCAN+rVV10 then relaxed each glass's atoms and volume at 0 K. The melts were cooled under a load, which was chosen to bring six trial glasses near their measured densities. So fast a quench leaves more disorder than a real glass has, and the composition may really crystallise or unmix. The cells were relaxed in r²SCAN+rVV10 at one k-point, without spin, first by VASP and then more tightly by our DFT code, which moved a cell's atoms by up to 0.93 Å. The density, the neighbours, the spectrum and HSE06's levels are our DFT code's, of the cells as it left them. The moduli, the formation energy and any dielectric constant are VASP's, of the cells as VASP had left them. A cell counts as relaxed if no force is over 0.15 eV/Å. A learned potential proposes how the ions follow a strain or a field, and directions in which it slides are pinned. That can leave one cell's modulus a fifth too high. The moduli are Voigt's averages, an upper bound. Neighbours are counted within 0.4 Å of the sum of their covalent radii but not across four-membered rings, and their means are over the atoms. The mean bond length averages each kind of bond's median. The formation energy is from the elements' crystals and molecules, whose runs had their own cutoff and k-meshes, with no correction. The electrons' responses are plain r²SCAN's. The spectrum is our DFT code's, of independent electrons on a 2×2×2 mesh, with the empty bands raised by HSE06's shift. Tauc's line is fitted where α is 100,000 to 400,000 per cm. The index is at 1550 nm, from that spectrum alone. The index leaves out the defects' absorption, below the Tauc gap or under 0.25 eV in r²SCAN. A nearly gapless cell's index can be a fifth from the others'. The gap between a cell's HSE06 levels is left out where its gap at Γ in r²SCAN+rVV10 is under 0.25 eV, as such a cell may have a lower state with spin. In plain r²SCAN the mean gap of the cells whose HSE06 gaps are given is 0.36 eV at Γ, but 0.18 eV on the spectrum's mesh, so a gap at Γ can overstate a cell's band gap.", "check_against_measurements": {"summary": "Against measurements on chalcogenide films and glasses, this method's mean error, and its root-mean-square error in a change, were: density 3% low and 4% (32 cases, and 1 with no value); Young's modulus 14% low and 20% (32 cases); index 7% high and 11% (18 cases); dielectric constant κ 4% high and 24% (8 cases, and 2 with no value); Tauc gap 22% low and 29% (27 cases). Over amorphous materials of all sorts, they were 1% high and 2% for 50 bond lengths, and 1% high and 13% for 53 coordination numbers. Between like materials the Tauc gap did no better than predicting no change. There were too few cases to judge dielectric constant κ. No formation energy or thermal conductivity was compared. The check didn't have our DFT code's relaxation, spectra and levels, so the errors with those are untested.", "properties": {"density": {"bar": "met", "least_change_taken_as_resolved": "10%"}, "Young's modulus": {"bar": "missed, with an error in a change of 20%, against a bar of 13% and 44% for predicting no change", "least_change_taken_as_resolved": "22%"}, "refractive index": {"bar": "missed, with an error in a change of 11%, against a bar of 3.5% and 22% for predicting no change", "least_change_taken_as_resolved": "13%"}, "mean bond length": {"bar": "missed, with an error in a change of 2.7% among films, against a bar of 2% and 22% for predicting no change", "least_change_taken_as_resolved": "4%"}, "mean coordination number": {"bar": "missed, with an error in a change of 13% (15% among films), against a bar of 10% and 69% for predicting no change", "least_change_taken_as_resolved": "17%"}}, "failed": {"Tauc gap, between like materials": "an error in a change of 29%, against a bar of 9% and 24% for predicting no change"}}, "density_g_per_cm3": {"mean": 6.025, "standard_error": 0.021, "cells": 6}, "youngs_modulus_gpa": null, "refractive_index": {"mean": 5.674, "standard_error": 0.131, "cells": 6}, "tauc_gap_ev": {"mean": 0.419, "standard_error": 0.025, "cells": 6}, "mean_coordination": {"mean": 2.783, "standard_error": 0.02, "cells": 6}, "mean_bond_length_angstrom": {"mean": 2.895, "standard_error": 0.004, "cells": 6}, "formation_energy_ev_per_atom": {"mean": 0.046, "standard_error": 0.003, "cells": 6}, "reuss_lower_bound_on_youngs_modulus_gpa": null, "neighbours": {"Sb": {"Sb": {"number": 1.661, "median_distance_angstrom": 2.915}, "Te": {"number": 1.555, "median_distance_angstrom": 2.885}}, "Te": {"Sb": {"number": 2.147, "median_distance_angstrom": 2.885}, "Te": {"number": 0.04, "median_distance_angstrom": 2.859}}}, "spectrum": {"note": "Near and below the gap it includes the defect states that so fast a quench leaves. There one cell's transition can dominate, and so coarse a mesh can exaggerate it. Points that those lowest transitions dominate are left out.", "photon_energy_ev": [0.9, 1.4, 1.9, 2.4, 2.9, 3.4], "epsilon_2": [14.849, 23.038, 26.781, 25.834, 22.06, 17.368]}, "each_cells_hse06_gap_between_levels_at_gamma_ev": [0.704, 0.453, 0.376, null, 0.435, 0.604], "hse06_shift_of_the_spectrum_ev": 0.207, "each_cells_refractive_index": [5.645, 5.585, 5.237, 5.613, 5.721, 6.216], "notes_on_the_results": {"why_null": "Values of youngs_modulus_gpa and reuss_lower_bound_on_youngs_modulus_gpa that aren't known to be sound are left out.", "remarks": ["6 of the 6 melts showed Bragg peaks at first, and ended amorphous only when cooled again, faster.", "Cell 1 gave no response to a field. As VASP had left it, its electrons didn't converge along every axis, and its response is left out.", "Cell 2 gave no response to a field. As VASP had left it, its gap in r²SCAN is under 0.25 eV, which is too narrow for a finite field.", "Cell 3 gave no response to a field. As VASP had left it, its gap in r²SCAN is under 0.25 eV, which is too narrow for a finite field.", "Cell 4 gave no response to a field. As VASP had left it, its gap in r²SCAN is under 0.25 eV, which is too narrow for a finite field.", "HSE06's highest filled and lowest empty levels at Γ may be a defect's.", "HSE06's shift is how much further apart it puts the six levels on each side of the gap, on average, than r²SCAN does.", "Tauc's line is fitted to the cells' mean r²SCAN spectrum of independent electrons, raised by HSE06's shift, where α is 100,000 to 400,000 cm⁻¹.", "The cells that have a spectrum have a mean density of 6.025 g/cm³.", "These cells' mean spectrum absorbs at the index's wavelength (α is about 90,000 cm⁻¹), so that figure is the real part."]}, "run_times": ["melt and quench on a learned NEP in LAMMPS, and an anneal on PET-MAD-S 1.6, 6 runs (100 atoms): 1,549 to 1,706 s each on 4 vCPUs (AMD EPYC).", "r²SCAN+rVV10 relaxation in our DFT code, 6 runs (100 atoms): 66 to 270 s each on 8 vCPUs (AMD EPYC).", "r²SCAN optical spectrum and HSE06 levels in our DFT code, 6 runs (100 atoms): 136 to 208 s each on 16 vCPUs (AMD EPYC, Intel Xeon)."]}